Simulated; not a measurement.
{"formula": "Y2Rh3Ge", "space_group": "P6_3/mmc", "property": "optical response and colour of a metal", "method": {"name": "r²SCAN", "program": "dft", "known_error": "In our tests on 21 metals, its reflectance near 633 nm missed the measured one by 4 percentage points in the median, but by 19 to 28 in copper, TiN and AuAl₂, and in an earlier test by 38 in VN."}, "notes": ["The spectrum is that of independent particles, without local fields or spin–orbit coupling. The free electrons' damping isn't calculated, but taken as 0.1 eV. The transitions between bands are smeared by 0.1 eV, and their lifetimes, which would smooth peaks and dips, are left out.", "A reflectance is a flat surface's at normal incidence, and the colour is that of its mirror reflection in daylight. They and ε are means over polarisations. The film is free-standing and has that mean ε, and the sunlight is AM1.5G. The sphere is far smaller than the wavelength, and a value for a range is a mean over photon energy. The dip is the lowest clear local minimum from 390 to 750 nm, and its place is only rough.", "The lowest plasmon is taken as the first energy at which ε₁ rises through zero with an ε₂ under 2, or under 5 if that zero is sharp. The strongest peak of energy loss can lie far higher. Over 8 eV ε₁ often grazes zero, so the plasmon can be many eV wide, and another zero could have counted. Its energy hasn't been tested against measurement."], "structure": {"cell": {"a": 5.538, "c": 7.975}, "sites": [["Y", "4f", "1/3", "2/3", 0.0608], ["Rh", "6h", 0.8313, 0.6626, 0.25], ["Ge", "2a", 0, 0, 0]], "relaxed_in": "r²SCAN", "starting_structure": "a calculated one from the Alexandria database"}, "values": {"unscreened_plasma_energy_of_free_electrons_eV": 3.28, "least_unscreened_plasma_energy_over_polarisations_eV": 2.5, "polarisation_of_plasmon_and_onset": "along c", "lowest_plasmon_eV": 12.22, "interband_onset_eV": null, "reflectance_percent": {"450 nm": 57, "550 nm": 59, "633 nm": 54, "650 nm": 53}, "permittivity_at_633_nm": {"ε1": 6.8, "ε2": 26}, "dip_in_reflectance": {"wavelength_nm": 660, "reflectance_percent": 53}, "interband_ε2": {"0.5 eV": 60, "0.75 eV": 45, "1 eV": 36, "1.25 eV": 34, "1.5 eV": 29, "2 eV": 27, "3 eV": 15, "5 eV": 8.0}, "colour_CIELAB": {"L*": 81, "a*": -2, "b*": 1, "C*": 2}, "sunlight_absorbed_by_an_opaque_piece_percent": 41, "daylight_through_a_10_nm_film_percent": 17, "width_of_hyperbolic_range_eV": 0.0, "absorption_of_a_small_sphere_in_water_um2_per_um3": {"400 to 700 nm": 13, "700 to 1350 nm": 4.5}, "mean_interband_ε2_from_800_to_2500_nm": 40}, "ground_state": {"method": "r²SCAN", "program": "dft", "energy_above_hull_meV_per_atom": 27, "magnetic_order": "none"}, "notes_on_the_results": {"notes": ["The free electrons' plasma energy is 3.28 eV (2.5 across c and 4.4 along c). The plasmon is given for light polarised along c, where the crystal conducts best. That polarisation's ε₁ first rises through zero at 1.60 eV, but with an ε₂ of 25 that is too damped to count as a plasmon. The lowest zero that is sharp, or has little loss, is the plasmon at 12.22 eV.", "For light polarised along c, the ε₂ of the transitions between bands is already over 1 at 0.3 eV, the lowest energy that is looked at, so no onset is given. A clear window, in which it stays under 1 just above the plasmon, is looked for only where the plasmon lies under 5 eV.", "At 633 nm, depending on the polarisation, it reflects 54% across c and 56% along c, a contrast of 2 points.", "The absorption of a small sphere of it in water has no strong, clear peak between 0.5 and 5 eV, but rises to 61 μm² per μm³ by 5 eV. The sphere's plasmon needs ε₁ near −3.5 and a small ε₂.", "From 0.44 eV to 1.60 eV, ε₁ is negative for one polarisation and positive for another, and that is the widest of several such stretches. But to count as hyperbolic it has to be larger in size than ε₂ in both, and no such range is 0.05 eV wide. Within that stretch it comes nearest at 0.89 eV, where ε is 12 + 32i across c and −17 + 46i along c.", "The remaining notes are on the crystal's structure and ground state.", "The crystal lies 27 meV per atom above another structure of this formula, one from the Materials Project in space group R-3m."]}, "run_times": {"this_property": ["r²SCAN single point with independent-particle optics (12 atoms, 384 k-points, 201 bands, k·p interpolation between the k-points): 3.2 min on 4 vCPUs (Intel Xeon)."]}}